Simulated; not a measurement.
{"formula": "LaCu2Au4", "space_group": "I4/mmm", "property": "Mössbauer parameters", "of": {"nucleus": "197Au"}, "method": {"name": "r²SCAN", "program": "dft", "known_error": "Those of linear gold(I) were 11 to 38% too small, and those of square-planar gold(III) up to 1.9 mm/s off, most of all where the measured one is near zero."}, "notes": ["Spin–orbit coupling is left out, which can move the gradients at and beside Au. In our tests it moved some heavy elements' by next to nothing, and Bi's in Bi₂Se₃ by over half.", "The line was fitted to shifts from −1.47 to +2.45 mm/s, so one outside that range may be further off."], "values": {"sites": {"Au": {"isomer_shift_mm_per_s": null, "quadrupole_splitting_mm_per_s": 2.04, "Vzz_1e21_V_per_m2": 18.9, "asymmetry": 0.33, "Vzz_axis": "at right angles to c (towards a neighbouring La)"}}}, "structure": {"cell": {"a": 7.032, "c": 5.242}, "sites": [["La", "2a", 0, 0, 0], ["Cu", "4d", 0, 0.5, 0.25], ["Au", "8h", 0.301, 0.301, 0]], "relaxed_in": "r²SCAN", "starting_structure": "a calculated one from the Alexandria database"}, "ground_state": {"method": "r²SCAN", "program": "dft", "energy_above_hull_meV_per_atom": 73, "magnetic_order": "none"}, "notes_on_the_results": {"notes": ["The parameters are for atoms at rest. Velocities are for the γ ray of 77.3 keV. The splitting has the sign of eQVzz, for the ground level's tabulated quadrupole moment Q of +547 mb (Stone, IAEA, INDC(NDS)-0833, 2021).", "At Au the isomer shift comes out as +3.69 mm/s.", "By Löwdin's projections in the DFT code, Au's d orbitals hold 9.69 electrons, and dxy + dx²−y² − (dxz + dyz)/2 − dz² is +0.04, with z along the axis of Vzz. These counts move charge from anions to cations, so they compare only between sites with like neighbours, and to about 0.03 electron. A positive imbalance makes Vzz more positive, but uneven p orbitals, which aren't counted, often outweigh it.", "The isomer shift is against a source in Pt, from the density at the nucleus by a straight line that is fitted to the measured shifts of 12 sites. It misses those by nearly a fifth of their range, so the shift isn't given as a value."]}, "run_times": {"this_property": ["r²SCAN single point with electric field gradients (7 atoms, 16×16×16 k-mesh): 2.5 min on 4 vCPUs (Intel Xeon).", "r²SCAN single point with electric field gradients on a coarser k-mesh as a check (7 atoms, 1,536 k-points): 54 s on 4 vCPUs (Intel Xeon).", "r²SCAN single point (7 atoms, 720 k-points): 24 s on 4 vCPUs (AMD EPYC).", "Together these used 15 vCPU-minutes."]}}